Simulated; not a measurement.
{"formula": "SrCa7Mn6Cr2O23", "space_group": "P1", "property": "refractive index and optical absorption", "method": {"name": "r²SCAN+U by independent particles, moved to HSE06's gap, without excitons, local fields, phonons or spin–orbit coupling", "program": "dft", "known_error": "We have no test on magnets, and in our tests on 54 other crystals with direct gaps over 1.2 eV, it missed the refractive index measured below the gap by 3% on average."}, "notes": ["HSE06 can hold up moments and open a false gap in a compound that is really a metal, as many with one d electron or a mixed valence are.", "The onsets share the error of HSE06's gap. In our tests on 44 magnetic insulators of 3d metals, HSE06 missed the measured gap, mostly an edge of absorption, by 0.7 eV on average, and was usually too wide.", "The remaining notes are on the crystal's structure and ground state.", "In our tests on oxides, the gap in r²SCAN with a U missed measured ones by 0.5 eV on average, and was about as often too wide as too narrow.", "r²SCAN+U can choose the wrong magnetic order, or give one to a crystal that really has none."], "caution": "Some of these results are doubtful; see the notes after them.", "structure": {"cell": {"a": 7.474, "b": 7.551, "c": 7.553, "alpha": 89.95, "beta": 89.77, "gamma": 89.73}, "sites": [["Sr", "1a", -0.0042, 0.0003, 0.0024], ["Ca", "1a", 0.0182, 0.5171, 0.9897], ["Ca", "1a", 0.4489, 0.4862, 0.4954], ["Ca", "1a", 0.4743, 0.9628, 0.4963], ["Ca", "1a", 0.4858, 0.9941, 0.9985], ["Ca", "1a", 0.507, 0.505, 0.9965], ["Ca", "1a", 0.9859, 0.4777, 0.5027], ["Ca", "1a", 0.9873, 0.9737, 0.5042], ["Mn", "1a", 0.2416, 0.737, 0.2476], ["Mn", "1a", 0.243, 0.2383, 0.7514], ["Mn", "1a", 0.2431, 0.7395, 0.7471], ["Mn", "1a", 0.7375, 0.2437, 0.7411], ["Mn", "1a", 0.7408, 0.7369, 0.745], ["Mn", "1a", 0.7426, 0.733, 0.2423], ["Cr", "1a", 0.2389, 0.2388, 0.2505], ["Cr", "1a", 0.7302, 0.2489, 0.2718], ["O", "1a", 0.1958, 0.2647, -0.0057], ["O", "1a", 0.2068, 0.4948, 0.2811], ["O", "1a", 0.2107, 0.4899, 0.7162], ["O", "1a", 0.2186, 0.7716, 0.4988], ["O", "1a", 0.273, 0.7086, 0.9957], ["O", "1a", 0.2753, 0.9867, 0.7754], ["O", "1a", 0.2737, 0.9818, 0.2234], ["O", "1a", 0.2894, 0.2139, 0.508], ["O", "1a", 0.4929, 0.2776, 0.2075], ["O", "1a", 0.4929, 0.7048, 0.7092], ["O", "1a", 0.494, 0.2668, 0.8038], ["O", "1a", 0.4932, 0.7044, 0.2787], ["O", "1a", 0.7031, 0.7642, 0.9888], ["O", "1a", 0.6991, 0.305, 0.4874], ["O", "1a", 0.7094, 0.9925, 0.7182], ["O", "1a", 0.7106, 0.0203, 0.228], ["O", "1a", 0.7788, 0.4905, 0.7803], ["O", "1a", 0.777, 0.45, 0.163], ["O", "1a", 0.7804, 0.7207, 0.4935], ["O", "1a", 0.9905, 0.2085, 0.7134], ["O", "1a", 0.9936, 0.7689, 0.7747], ["O", "1a", 0.9929, 0.7614, 0.2167], ["O", "1a", 0.9807, 0.2081, 0.2991]], "relaxed_in": "r²SCAN+U (U = 1.7 eV on Mn and 1 eV on Cr)", "starting_structure": "a calculated one from the Alexandria database"}, "values": {"refractive_index_at_long_wavelengths": 2.48, "electronic_permittivity": 6.17, "refractive_index_at_589_nm": 2.42, "refractive_index_at_589_nm_by_polarisation": {"nearly perpendicular to the bc plane": 1.93, "nearly perpendicular to the ab plane": 2.59, "at 4° from b": 2.67}, "birefringence_at_long_wavelengths": 0.221, "birefringence_at_589_nm": 0.744, "abbe_number": null, "onset_of_direct_absorption_at_1_per_μm_eV": 1.7, "onset_above_band_gap_eV": 0.04, "onset_of_direct_absorption_at_10_per_μm_eV": 1.73, "direct_absorption_at_589_nm_per_μm": 2.5, "efficiency_of_an_ideal_solar_cell_0.5_μm_thick_by_direct_absorption_percent": 27.4}, "ground_state": {"method": "r²SCAN+U", "program": "dft", "energy_above_hull_meV_per_atom": 55, "magnetic_order": "ferrimagnetic", "kind_of_order_is_decided_in_this_method": false}, "notes_on_the_results": {"notes": ["Every transition is moved up by 1.17 eV, which makes the least direct gap 1.67 eV, as in HSE06. That is also its band gap, to within 0.02 eV.", "The transition across r²SCAN+U's least direct gap, at Γ, is forbidden or nearly so: its Kane energy 2|p|²/m is under 0.01 eV. The first transition at that point whose mean Kane energy is 1 eV or more lies 1.38 eV higher. But absorption is strong just above that gap, so the transition across the least direct gap doesn't describe the edge.", "Some polarisation reaches 1 per μm at 1.69 eV, and at 1.80 eV all of them do, a spread of 0.11 eV. The first polarisation lies perpendicular to the bc plane and the last nearly perpendicular to the ab plane, 87° apart.", "Up to 9 eV, the mean ε₂, smoothed by 0.1 eV, has 5 peaks, of which the lowest in energy and the most prominent are 3.2 at 1.8 eV, 5.1 at 3.4 eV, 5.7 at 5.2 eV and 5.6 at 6.6 eV.", "Light of 589 nm lies above the direct gap, so the index there is the real part of a complex one, which we haven't tested and which can change fast with the wavelength. The mean index rises by 0.4638 from 656 to 486 nm, for an Abbe number of 3.1, which doesn't count, since the crystal absorbs at or near those wavelengths.", "Sunlight (AM1.5G) offers 23.8 mA/cm² above the band gap of 1.66 eV, of which a film 500 nm thick on a mirror, with no reflection at its front, absorbs 21.9. With only the radiative loss of a perfect absorber with that gap, a film's efficiency would be 27.4%. That is as uncertain as the absorption near the edge.", "The shift exceeds the gap that it corrects, so the strength of the absorption near the edge is uncertain. Where that absorption is strong, the index is uncertain too, even at long wavelengths. In a magnet one shift for all transitions is crude, and those within an ion's own shell, which colour many such crystals, are missing.", "The remaining notes are on the crystal's structure and ground state.", "The magnetic order is undecided, since the lowest states are too close to rank with confidence."]}, "run_times": {"this_property": ["HSE06 single point with band energies (39 atoms, 16 k-points, bands at 3 k-points, spin-polarised): 3.3 min on 16 vCPUs (AMD EPYC).", "r²SCAN+U single point with independent-particle optics (39 atoms, 224 k-points, 351 bands, k·p interpolation between the k-points, spin-polarised): 13 min on 32 vCPUs (Intel Xeon).", "r²SCAN+U single point with independent-particle optics (39 atoms, 224 k-points, 1 k-point for the optics, 128 empty bands, spin-polarised): 35 min on 16 vCPUs (AMD EPYC).", "Together these used 17 vCPU-hours."]}}